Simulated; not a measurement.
{"formula": "K2CaMgBi2", "space_group": "P-4m2", "property": "band gap", "method": {"name": "HSE06, without phonons or spin–orbit coupling, but for the values that name the coupling", "program": "dft", "known_error": "In our tests on 56 compounds of Tl, Pb or Bi, HSE06 without spin–orbit coupling missed the measured gap by 0.5 eV on average, and was usually too wide."}, "notes": ["The change that spin–orbit coupling makes to the gap is from HSE06 made self-consistent with it.", "The gap with the coupling is the one to compare with measurement.", "In our tests on 16 gaps under 4 eV, HSE06 with the coupling was 0.2 eV narrower than measured on average, and it can be 1 eV narrower in an ionic crystal.", "The remaining notes are on the crystal's structure and ground state.", "The ground state's two gaps alone don't show whether spin–orbit coupling has inverted the bands."], "structure": {"cell": {"a": 5.086, "c": 8.408}, "sites": [["K", "2g", 0, 0.5, 0.3567], ["Ca", "1a", 0, 0, 0], ["Mg", "1b", 0.5, 0.5, 0], ["Bi", "2g", 0, 0.5, 0.788]], "relaxed_in": "r²SCAN+rVV10", "starting_structure": "a calculated one from the Open Quantum Materials Database"}, "values": {"band_gap_eV": 1.2, "gap_type": "direct", "valence_top_at": "Γ", "conduction_bottom_at": "Γ", "least_direct_gap_eV": 1.2, "band_gap_with_spin_orbit_eV": 0.69, "least_direct_gap_with_spin_orbit_eV": 0.69}, "ground_state": {"method": "r²SCAN+rVV10", "program": "dft", "energy_above_hull_meV_per_atom": 4, "band_gap_eV": 1.11, "band_gap_with_spin_orbit_eV": 0.67, "magnetic_order": "none"}, "run_times": {"this_property": ["HSE06 single point with band energies (6 atoms, 64 k-points, bands at 1 k-point): 12 s on 16 vCPUs (AMD EPYC).", "HSE06+SOC single point (6 atoms, 64 k-points): 67 s on 16 vCPUs (AMD EPYC).", "Together these used 21 vCPU-minutes."]}}